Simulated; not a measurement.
{"formula": "Na2SO3", "space_group": "P-3", "property": "relaxed structure and ground state", "method": {"name": "LDA", "program": "dft", "in_general": "The crystal is relaxed with density functional theory in a plane-wave PAW code, using LDA, the local density approximation, with spin. DFT starts from a learned potential's guess (PET-MAD or PET-OMat) where that lies near the starting structure, and from the starting structure too where the guess goes far. A few collinear magnetic orders are tried wherever a moment survives, and the relaxation keeps the starting symmetry unless such an order lowers it. All this is at 0 K, for perfectly ordered crystals, without zero-point energy, spin–orbit coupling, a Hubbard U or long-range dispersion forces.", "caveats": ["Its PAW files were made for PBE, and in tests two programs' LDA formation energies typically differed by 0.01 eV per atom, and by 0.02 in oxides."]}, "structure": {"cell": {"a": 5.361, "c": 5.91}, "sites": [["Na", "1a", 0, 0, 0], ["Na", "1b", 0, 0, 0.5], ["Na", "2d", "1/3", "2/3", 0.1579], ["S", "2d", "1/3", "2/3", 0.659], ["O", "6g", 0.1154, 0.3783, 0.7652]], "relaxed_in": "LDA", "starting_structure": "a calculated one from the Materials Project", "before_relaxation": {"space_group": "P-3", "cell": {"a": 5.523, "c": 6.199}, "sites": [["Na", "1a", 0, 0, 0], ["Na", "1b", 0, 0, 0.5], ["Na", "2d", "1/3", "2/3", 0.1659], ["S", "2d", "1/3", "2/3", 0.6649], ["O", "6g", 0.1208, 0.3823, 0.7652]]}}, "values": {"volume_Å3_per_atom": 12.26, "density_g_per_cm3": 2.85, "formation_energy_eV_per_atom": -1.93, "band_gap_eV": 4.82, "least_direct_gap_eV": 5.11, "magnetic_order": "none"}, "notes_on_the_results": {"notes": ["Relaxed Na₂SO₃: space group P-3, 12 atoms in the primitive cell, 12.26 Å³ per atom, 2.85 g/cm³", "Neighbours: Na1 has 6 O at 2.27 Å [NaO₆ octahedron, angles 87 to 93°]. Na2 has 6 O at 2.39 Å [NaO₆ octahedron, angles 82 to 98°]. Na3 has 6 O (3 at 2.34 and 3 at 2.71 Å) and 2 S at 2.95 and 2.96 Å [3 more O at 3.12 Å]. S has 3 O at 1.53 Å and 2 Na at 2.95 and 2.96 Å. O has 1 S at 1.53 Å and 4 Na (3 at 2.27 to 2.39 and 1 at 2.71 Å). The shortest Na–Na distance is 2.96 Å.", "Formation energy: −1.930 eV per atom, from bcc Na (space group Im-3m), orthorhombic S₈ (space group Fddd) and O₂ molecules.", "Magnetism: no moments survive from a start with parallel spins.", "Band gap (LDA): 4.82 eV, indirect, from A to a point near k = (0.32, 0.34, 0.15). The least direct gap is 5.11 eV, at a point near k = (0.28, 0.31, 0.16). Here k is in the reciprocal axes of the conventional cell."]}, "run_times": {"this_calculation": ["LDA single point, 2 runs (12 atoms): 11 s (81 k-points, spin-polarised) and 14 s (324 k-points) on 4 vCPUs (Intel Xeon).", "LDA relaxation (12 atoms, 81 k-points, 8 steps): 13 s on 4 vCPUs (Intel Xeon).", "LDA single point with band energies, 3 runs (12 atoms, 72 k-points): from 6 s (bands at 96 k-points) to 7 s (bands at 51 k-points) on 4 vCPUs, summing to 20 s.", "Together these used 3.9 vCPU-minutes."]}}